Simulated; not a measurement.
{"step": "SiCl2N(CH3)2* → N(CH3)2* + SiCl2*", "face": "CsCl-type RuSi(110)", "about": "Part of a network of reactions for the thermal atomic layer deposition of RuSi on itself. The slab was cut from the crystal at rev-vdW-DF2's lattice (a = 2.931 Å), and is 6.3 Å thick, with its lowest 50% of atoms held and Ru and Si outermost. In rev-vdW-DF2 it had the lowest surface energy of 8 endings of 5 low-index faces that aren't polar, each in its smallest cell, at chemical potentials midway between those of the film's equilibria with its two neighbouring solids. In rev-vdW-DF2's tests of this slab with Cl, CO and an adatom, a finer k-mesh than the energies' moved an energy of adsorption by up to 0.03 eV (1.5%), a wider cell (where the site was the same) by 0.02 eV (1.1%), and more held layers by 0.04 eV (2.2%), where the percentages are of those energies' mean size. The film is taken to be this form of the crystal, though it may grow in another, or be amorphous.", "method": "Plane-wave PAW DFT in our DFT code. rev-vdW-DF2 made the structures and vibrations, from starts that learned potentials proposed, and r²SCAN+rVV10, optB88-vdW and RPBE are single points on those structures. optB88-vdW is close kin to rev-vdW-DF2, so their agreement shows little, and RPBE has no dispersion, so it binds large fragments too weakly. A star marks what is adsorbed. Each fragment is alone in its cell on a clean face, where a film that grows is crowded and rough. Energies are electronic, with no zero-point energy unless they say so. The slab is Ru32Si32, with its lowest 32 atoms held, in a cell of 0.97 nm² by 22.5 Å, with a dipole correction. Its k-mesh is 2×2 shifted for structures and 3×3 for energies, which are extrapolated from a Gaussian smearing of 0.2 eV. Each energy had a search for lower electronic states. rev-vdW-DF2's also tested for a magnet, and the other methods have spin only where it found one. Wavenumbers are with the slab held still, so by the reduced mass the stretch of a bond to one of its atoms is too low, by up to about half where that atom is much the lighter. Reactants and products are each at their lowest found, and apart, from runs that aren't among those timed here. Atoms count as bonded within 1.22 times the sum of their covalent radii plus 0.1 Å, and hollows of different stacking aren't told apart.", "search": "The learned potential PET-MAD began 18 scans and 40 guesses with the bonds half made, and refined the lowest, which it also tried at 24 other places. Another learned potential climbed from 32 copies of the lowest tops. DFT tried 5 of the lowest paths, and a lower one may exist. Moves between sites and conformers are taken to be faster than the step. One calculator jumped between all these structures, which is the likely cause of any warning on its trajectory's energy.", "known_errors": ["Against 15 barriers of small molecules on Ru, Rh, Ir and NiAl, derived from measurements (three are those of functionals that match molecular beams, one of them RPBE), the mean absolute error was 0.41 eV (46% of the mean size) in rev-vdW-DF2, 0.50 (55%) in r²SCAN+rVV10, 0.35 (39%) in optB88-vdW and 0.16 (18%) in RPBE. On average rev-vdW-DF2 put the 7 from the gas 0.56 eV (77%) too low, the 5 splittings on the surface 0.29 eV (31%) too low and the 3 recombinations 0.28 eV (22%) too high. In rev-vdW-DF2, 29 differences between them of over 0.2 eV (0.87 on average) were 58% off, and 86% had the right sign. So rev-vdW-DF2 missed our pass mark (0.2 eV and 25%, with differences under 50% off and 85% right in sign). RPBE met it. Trends between faces are barely tested. No measured case had a halogen, a precursor or a large ligand, or was on Mo or a silicide.", "A random 162 steps were searched again on PET-MAD alone, about three times as hard and from another seed. In rev-vdW-DF2 its top was over 0.1 eV lower (about 14% of a typical barrier) in 24, and that much higher in 11. Only 10 of the lower ones were converged saddles that lead to the products, and those were at most 0.5 eV lower.", "As a test of the program alone, VASP made r²SCAN+rVV10 single points on the same structures for 1099 steps of smaller fragments without spin. Its barriers differed from our DFT code's by a mean 0.004 eV (0.6% of their mean size), and by at most 0.03."], "outcome": "The top is a saddle that was converged on DFT's forces, with a negative curvature along its mode. DFT relaxations from its two sides gave the structures before and after it. Those could stop at 0.05 eV/Å, so either may be a shelf and no true minimum.", "top_above_the_reactants_eV": {"rev-vdW-DF2": 0.99, "r²SCAN+rVV10": 1.16, "optB88-vdW": 0.88, "RPBE": 0.86, "range": "0.30 eV, 31% of their mean size (0.28 eV without RPBE)"}, "reaction_energy_eV": {"rev-vdW-DF2": 0.72, "r²SCAN+rVV10": 0.83, "optB88-vdW": 0.72, "RPBE": 0.61, "range": "0.22 eV, 31% of their mean size (0.11 eV without RPBE)", "signs": "agree"}, "rates": {"about": "By transition-state theory, at kT/h over the highest in free energy of the top and the two sides, with no tunnelling, diffusion or count of equivalent paths. Where two fragments meet, a constant is per site, and is to be multiplied by both coverages. The adsorbate's atoms vibrate harmonically on a rigid slab, with imaginary modes and those under 50 cm⁻¹ raised to that, which understates the entropy of what is loosely bound.", "°C": [200, 300, 400], "forward": {"rev-vdW-DF2_zero_point_change_to_the_top_eV": -0.07, "rev-vdW-DF2_prefactor_over_the_top_at_300_°C_per_s": "4.1e+13", "log10_rate_constant_per_s": {"rev-vdW-DF2": [3.8, 5.6, 6.8], "r²SCAN+rVV10": [1.9, 4.1, 5.5], "optB88-vdW": [4.9, 6.5, 7.6], "RPBE": [5.2, 6.7, 7.8], "range": [3.3, 2.6, 2.3], "range_without_RPBE": [3.0, 2.4, 2.1]}}, "backward": {"rev-vdW-DF2_zero_point_change_to_the_top_eV": -0.01, "rev-vdW-DF2_prefactor_over_the_top_at_300_°C_per_s": "5.4e+12", "log10_rate_constant_per_s": {"rev-vdW-DF2": [9.9, 10.4, 10.8], "r²SCAN+rVV10": [9.3, 9.9, 10.3], "optB88-vdW": [11.1, 11.4, 11.6], "RPBE": [10.1, 10.6, 10.9], "range": [1.8, 1.5, 1.3], "range_without_RPBE": [1.8, 1.5, 1.3]}}}, "in_rev-vdW-DF2": {"apart": {"SiCl2N(CH3)2*": "N to 1 Ru; Si to 1 Ru", "N(CH3)2*": "N to 1 Ru and 1 Si", "SiCl2*": "Si to 2 Ru and 2 Si"}, "along_the_path": {"before": {"eV_against_the_top_on_the_structures_mesh": -0.95, "parting_N5–Si10_Å": 1.91, "bonded": "N to 1 Si; Si to 1 Ru and 1 Si"}, "top": {"eV_against_the_top_on_the_structures_mesh": 0.0, "parting_N5–Si10_Å": 2.79, "bonded": "N to 1 Si; Si to 2 Ru"}, "after": {"eV_against_the_top_on_the_structures_mesh": -0.37, "parting_N5–Si10_Å": 3.91, "bonded": "N to 1 Si; Si to 2 Ru and 1 Si"}}, "at_the_top": {"bonds_to_the_slab_Å": {"N5–Si(s)": [1.81], "Si10–Ru(s)": [2.31, 2.85]}, "own_bonds_Å": {"C1–N5": 1.46, "N5–C6": 1.46, "Si10–Cl11": 2.09, "Si10–Cl12": 2.09}, "bader_charge_e": -0.5, "bader_charges_e": {"C1": 0.32, "N5": -1.36, "C6": 0.32, "Si10": 1.61, "Cl11": -0.73, "Cl12": -0.73}, "work_function_eV": {"clean": 5.14, "with_it": 4.82}, "d_band_centre_of_the_bonded_atoms_when_clean_eV": -1.33, "largest_move_of_a_slab_atom_Å": 0.7, "wavenumbers_cm-1": "175i 41 57 66 89 104 137 142 147 206 241 251 275 282 331 484 504 521 908 1027 1064 1113 1130 1214 1381 1401 1404 1421 1428 1446 2877 2881 2929 2953 2966 2991", "structure_Å": "C1 0.00 0.00 3.30; H2 -0.48 -0.15 4.28; H3 1.02 0.40 3.46; H4 0.09 -0.98 2.81; N5 -0.81 0.90 2.49; C6 -0.98 2.20 3.14; H7 -1.64 2.85 2.53; H8 -1.45 2.07 4.13; H9 -0.02 2.72 3.27; Si10 -3.43 0.07 2.00; Cl11 -2.93 -1.60 3.15; Cl12 -4.40 1.24 3.44; Si(s) -0.58 0.88 0.70; Ru(s) -2.97 0.92 -0.11; Ru(s) -4.73 -1.37 -0.08"}}, "run_times": ["a search for a fragment's poses with the learned potential PET-MAD (76 atoms): 318 s on 16 vCPUs (AMD EPYC).", "a search for a step's saddles with the learned potential PET-MAD (76 atoms): 579 s on 16 vCPUs (AMD EPYC).", "rev-vdW-DF2 search for a saddle and its ends in our DFT code, with the learned potential PET-MAD choosing the steps, 2 runs (76 atoms): 767 to 792 s each on 16 vCPUs (AMD EPYC, Intel Xeon).", "rev-vdW-DF2 relaxation of a slab in our DFT code (64 atoms): 22 s on 16 vCPUs (AMD EPYC).", "rev-vdW-DF2 single point on a slab in our DFT code, with a search for lower electronic states, 3 runs (64 to 76 atoms): 13 to 164 s each on 16 vCPUs (AMD EPYC).", "r²SCAN+rVV10 single point on a slab in our DFT code, with a search for lower electronic states, 2 runs (64 to 76 atoms): 57 to 94 s each on 16 vCPUs (AMD EPYC).", "optB88-vdW single point on a slab in our DFT code, with a search for lower electronic states, 2 runs (64 to 76 atoms): 25 to 79 s each on 16 vCPUs (AMD EPYC, Intel Xeon).", "RPBE single point on a slab in our DFT code, with a search for lower electronic states, 2 runs (64 to 76 atoms): 15 to 59 s each on 16 vCPUs (AMD EPYC, Intel Xeon).", "searches for saddles and their ends with a learned potential, and not DFT (76 atoms): 24 s on one shared H100.", "rev-vdW-DF2 force constants of an adsorbate by finite differences in our DFT code, 2 runs (76 atoms): 341 to 464 s each on 16 vCPUs (AMD EPYC, Intel Xeon)."]}